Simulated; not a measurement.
{"property": "binding of a point defect to a dislocation", "host": "GaN", "host_structure": "wurtzite", "dislocation": "threading edge (a-type) dislocation", "burgers_vector": "1/3⟨11-20⟩, 3.18 Å long", "line": "[0001]", "glide_plane": "{1-100}", "form": "5/7 ring (rings as seen along the line)", "defect": "Sc in place of Ga", "series": ["Substitutes for Ga, and its vacancy, at the threading edge (a-type) dislocation (5/7 ring) in GaN, by defect", "Sc in place of Ga at the dislocations of GaN, by dislocation"], "definition": "The defect's energy in the perfect crystal less that at its best place found at the core, each over the same cell without it, so that a positive value means attraction. The defect is defined by the atoms added and removed, and may take any shape. The main value has the Fermi level 51% of the way up each method's own gap, which is about as near to the middle as the clean cores stay neutral in HSE06, and on each side the charge that HSE06 makes stable there, among those found. The cores' own bands keep their filling.", "cell": "A periodic cell of 680 atoms, 10.4 Å long along the line, has two straight dislocations of opposite sign. Each lies 17 Å from the nearest other, and the cell was strained to cancel its mean stress, except along the line. One dislocation takes the defect.", "method": "Plane-wave PAW DFT in our DFT code, at 0 K, with no vibrations or spin–orbit coupling. Every run has a cutoff of 330 eV (the middle of its fade, and below the program's default for many elements) and Gaussian smearing of 0.01 eV. r²SCAN relaxed the structures, at its own lattice. The values in HSE06 and a dielectric-dependent r²SCAN hybrid (18.4% exact exchange, which is 1/ε∞ in r²SCAN) are single points on those. Each supercell's energy follows our DFT code's search for lower electronic states, magnetic ones included. The reference is a perfect supercell of 672 atoms with the same length along the line. Forces are under 0.02 eV/Å, at the k-point (¼, ¼, ¼). Charged cells have Kumagai and Oba's correction, with r²SCAN's static permittivity (a mean of 9.9), and the two cells are aligned by the potential at the atoms farthest from the cores. A charge counts only where our own test finds its carriers bound to the defect, and not spread through the cell or along a core. A carrier that only a hybrid's own relaxation would trap is missed.", "search": "At the core the learned potential PET-MAD made 62 relaxations, from unlike sites and from random leaps. At each charge of the main search another learned potential relaxed 42 starts. DFT relaxed 23 structures: the lowest of those and some sites picked for their strain or bonding, and at other charges its own lowest and some with a bond opened. The perfect crystal was searched likewise, with 3 in DFT.", "known_errors": "This kind of calculation missed its small check against measurements. In Si, r²SCAN binds neutral O 44% and neutral B 90% more strongly than measured, and neutral Au 53% more weakly, though measurements average over sites. A weaker check of sites, mostly against images of nitride alloys, passed with 9 of 10: in eight cases in GaN, AlN and diamond (four from one experiment) r²SCAN puts the solute on the observed side of the core, as its size alone would, and in GaN it picks the dislocation that gathers more Al, but not the one that gathers more Mg. Binding energies in other hosts, and the charge levels, are unchecked. In 15 repeats, a cell with 1.8 times the atoms changed r²SCAN's binding by 0.025 eV (3%) on average, and by up to 0.08 eV (20%) for a charged dopant in GaAs. In 5, a longer line changed it by 0.016 eV (1%) on average. In 29 random cases, two searches from different seeds, one twice as wide and neither with exchanges of atoms, gave main values within 0.05 eV in 25. For a vacancy and an interstitial in SiC they differed by 0.6 and 0.7 eV (19 and 66%). In 6 cases the energy at some charge differed by over 0.1 eV, so the other charges and the levels are less sure. On 67 bindings in 14 semiconductors, r²SCAN in VASP differed by 0.024 eV (2%) on average, and at most by 0.18 eV (43%), for Cu in InP. That leaves out five in which VASP ended in another spin state, and those in which it gave no value. In 58 tests of r²SCAN, PBEsol and RPBE on small cells, these settings gave forces within 0.5% of those at 600 eV with the default cores.", "charge": {"at_the_core": 0, "in_the_perfect_crystal": 0}, "binding_energy_eV": {"r²SCAN": 1.0, "HSE06": 0.99, "dielectric-dependent r²SCAN hybrid": 1.06}, "agreement": "All find attraction. They span 0.07 eV, or 7% of their mean size.", "by_charge": {"+2": {"r²SCAN at the core": "4 N at 1.99–2.45 Å, 0.0 μB, but not stable while the clean core is neutral, so the core itself may hold these carriers", "r²SCAN in the perfect crystal": "leaves holes in a band"}, "+1": {"r²SCAN at the core": "4 N at 2.08–2.20 Å, 1.0 μB, but not stable while the clean core is neutral, so the core itself may hold these carriers", "r²SCAN in the perfect crystal": "not calculated"}, "0": {"r²SCAN at the core": "4 N at 2.09–2.17 Å, 0.0 μB", "r²SCAN in the perfect crystal": "4 N at 2.06–2.07 Å, 0.0 μB", "binding_eV": {"r²SCAN": 1.0, "HSE06": 0.99}}, "−1": {"r²SCAN at the core": "4 N at 2.10–2.20 Å, 1.0 μB", "r²SCAN in the perfect crystal": "not calculated"}, "−2": {"r²SCAN at the core": "4 N at 2.11–2.20 Å, 0.0 μB", "r²SCAN in the perfect crystal": "leaves electrons in a band"}}, "charge_levels": {"about": "Transitions between the charges that count, in eV above the perfect crystal's valence edge, so with no shallow, hydrogen-like ones. HSE06 has only the charges that r²SCAN makes stable in or near its gap, at the core or in the crystal. The core's are given only within the window in which the clean core stays neutral, as judged by the clean array's bands and by opening a bond to trap two carriers, with like trials of one.", "r²SCAN": {"crystal's_gap": 2.37, "in_the_perfect_crystal": "none found", "window": [1.14, 1.99], "at_the_core": {"0/−1": 1.82}, "binding_eV_with_the_Fermi_level_at_the_window's_ends": [1.0, 1.16]}, "HSE06": {"crystal's_gap": 3.21, "in_the_perfect_crystal": "none found", "window": [1.6, 2.8], "at_the_core": {"0/−1": 2.57, "−1/−2": 2.76}, "binding_eV_with_the_Fermi_level_at_the_window's_ends": [0.99, 1.26]}}, "by_place": {"about": "r²SCAN's binding at each unlike place that it relaxed, with the charge 0 there and in the perfect crystal.", "columns": ["x from the core's middle (Å)", "y", "the clean site's volume (% over the crystal's)", "nearest atoms", "binding (eV)"], "rows": [[0.1, 3.7, 14.3, "4 N at 2.09–2.17 Å", 1.0], [-1.7, 3.0, 10.7, "4 N at 2.07–2.21 Å", 0.94], [0.1, 3.6, 14.3, "4 N at 2.10–2.20 Å", 0.8], [-2.1, 1.1, 4.9, "4 N at 2.04–2.14 Å", 0.61], [-13.5, 0.7, 0.1, "4 N at 2.05–2.08 Å", 0.0, "between the dislocations"], [0.1, -4.7, -6.9, "4 N at 1.99–2.04 Å", -0.53], [-1.4, -0.2, 12.8, "3 N + 1 Ga at 2.00–2.45 Å", -1.47]]}, "structures_in_r²SCAN": {"about": "Of the main states. Atoms are given in Å from the guest, with z along the line, and at the core y normal to {1-100}. The crystal's nearest neighbours are 1.95 Å apart. A Löwdin charge depends on its basis, and suits only a comparison of the two places.", "clean_core": {"period_ang": 5.18, "in_5.18_ang_of_line": {"rings_of_3_4_5_or_7_atoms": {"4": 1, "5": 2, "7": 2}, "atoms_without_their_four_usual_neighbours": {"Ga bonded to 1 Ga and 3 N": 2, "N bonded to 3 Ga and 1 N": 2}}, "shortest_and_longest_bonds_ang": {"Ga–N": [1.87, 2.1], "Ga–Ga": [2.23, 2.23], "N–N": [1.57, 1.57]}, "least_and_greatest_bond_angle_deg": [81, 135]}, "at_the_core": {"ang_from_the_core's_middle": 3.7, "side": "away from the extra half-plane (stretched)", "clean_site's_Voronoi_volume_percent_over_the_crystal's": 14.3, "clean_site's_neighbours": {"N": 4}, "electron's_potential_energy_at_the_clean_site_over_the_far_atoms'_eV": -0.39, "nearest_atoms": "4 N at 2.09–2.17 Å", "ang_off_its_site": 0.13, "host_atoms_that_moved_over_0.3_bonds": 0, "Lowdin_charge_e": 1.29, "moment_added_to_the_cell_muB": 0.0, "atoms": ["Sc 0.00 0.00 0.00", "N 0.00 2.02 -0.53", "N 0.00 0.01 2.11", "N 1.98 -0.70 -0.54", "N -1.97 -0.73 -0.54", "N 0.00 0.01 -3.05", "Ga 0.00 1.95 -2.50", "Ga 1.95 -0.71 -2.50", "Ga -1.95 -0.73 -2.50", "Ga 0.00 1.91 2.70", "Ga -1.70 2.89 0.10", "Ga 1.70 2.89 0.10", "Ga 1.89 -0.69 2.70", "Ga -1.88 -0.71 2.70", "Ga 2.24 -2.51 0.10", "Ga -2.24 -2.53 0.10"]}, "in_the_perfect_crystal": {"nearest_atoms": "4 N at 2.06–2.07 Å", "ang_off_its_site": 0.04, "host_atoms_that_moved_over_0.3_bonds": 0, "Lowdin_charge_e": 1.21, "moment_added_to_the_cell_muB": 0.0, "relaxation_volume_from_the_cell's_pressure_ang3": 5.7, "atoms": ["Sc 0.00 0.00 0.00", "N 1.70 -0.98 -0.63", "N -1.70 -0.98 -0.63", "N 0.00 1.96 -0.63", "N 0.00 0.00 2.07", "N 0.00 0.00 -3.15", "Ga 1.62 -0.93 -2.57", "Ga -1.62 -0.93 -2.57", "Ga 0.00 1.87 -2.57", "Ga 1.62 -2.78 0.04", "Ga -1.62 -2.78 0.04", "Ga 3.22 -0.01 0.04", "Ga -3.22 -0.01 0.04", "Ga 1.60 2.79 0.04", "Ga -1.60 2.79 0.04", "Ga -1.60 -0.92 2.66", "Ga 1.60 -0.92 2.66", "Ga 0.00 1.85 2.66"]}}, "run_times": ["r²SCAN relaxation of the host alone in the dipole's cell, with a search for lower electronic states, in our DFT code (680 atoms): 716 s on 32 vCPUs (AMD EPYC).", "a search of a defect's sites and shapes, with the learned potential PET-MAD, 2 runs (672 to 680 atoms): 157 to 227 s each on 16 vCPUs (AMD EPYC, Intel Xeon).", "r²SCAN relaxation of the defect in the dipole's cell, with a search for lower electronic states, in our DFT code, 23 runs (680 atoms): 47 to 405 s each on one H100.", "relaxations with a learned potential, and not DFT, 8 runs (672 to 680 atoms): 6 to 16 s each on one shared H100.", "r²SCAN relaxation of the host after the guest has left, in the dipole's cell, with a search for lower electronic states, in our DFT code, 4 runs (680 atoms): 40 to 69 s each on one H100.", "HSE06 single point of the defect in the dipole's cell, with a search for lower electronic states, in our DFT code, 4 runs (680 atoms): 86 to 98 s each on one H100.", "HSE06 single point of the host alone in the dipole's cell, with a search for lower electronic states, in our DFT code (680 atoms): 82 s on one H200.", "r²SCAN relaxation of carriers that the clean core traps, in the dipole's cell, with a search for lower electronic states, in our DFT code, 8 runs (680 atoms): 849 to 7,930 s each on 32 vCPUs (AMD EPYC, Intel Xeon).", "HSE06 single point of carriers that the clean core traps, in the dipole's cell, with a search for lower electronic states, in our DFT code (680 atoms): 81 s on one H200.", "HSE06 single point of carriers that the clean core traps, in the dipole's cell, with a search for lower electronic states, in our DFT code, which lacked memory, which ended unfinished, 2 runs: 1,115 to 1,373 s each on 60 vCPUs (Intel Xeon).", "HSE06 single point of carriers that the clean core traps, in the dipole's cell, with a search for lower electronic states, in our DFT code (680 atoms): 106 s on one H100.", "HSE06 single point of carriers that the clean core traps, in the dipole's cell, with a search for lower electronic states, in our DFT code (680 atoms): 3,462 s on 32 vCPUs (Intel Xeon).", "dielectric-dependent r²SCAN hybrid single point of the defect in the dipole's cell, with a search for lower electronic states, in our DFT code (680 atoms): 112 s on one H100.", "dielectric-dependent r²SCAN hybrid single point of the host alone in the dipole's cell, with a search for lower electronic states, in our DFT code (680 atoms): 101 s on one H200.", "r²SCAN relaxation of the host alone in the perfect supercell, with a search for lower electronic states, in our DFT code (672 atoms): 531 s on 32 vCPUs (AMD EPYC).", "r²SCAN relaxation of the defect in the perfect supercell, with a search for lower electronic states, in our DFT code, 3 runs (672 atoms): 46 to 57 s each on one H100.", "HSE06 single point of the defect in the perfect supercell, with a search for lower electronic states, in our DFT code (672 atoms): 83 s on one H100.", "HSE06 single point of the host alone in the perfect supercell, with a search for lower electronic states, in our DFT code (672 atoms): 81 s on one H100.", "dielectric-dependent r²SCAN hybrid single point of the defect in the perfect supercell, with a search for lower electronic states, in our DFT code (672 atoms): 107 s on one H100.", "dielectric-dependent r²SCAN hybrid single point of the host alone in the perfect supercell, with a search for lower electronic states, in our DFT code (672 atoms): 99 s on one H200."]}